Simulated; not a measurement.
{"property": "core-level binding energies and their shifts (XPS)", "surface": "hydroxylated monoclinic ZrO₂(001), with 7.5 bridging OH per nm²", "species": "What this step leaves on the surface.", "step": "First ligand exchange, on hydroxylated monoclinic ZrO₂(001), with 7.5 bridging OH per nm²: Ta(NtBu)(NEt₂)₃ binds at O–H and loses NEt₂ as HNEt₂", "equation": "O–H* + Ta(NtBu)(NEt₂)₃ → O–Ta(NtBu)(NEt₂)₂* + HNEt₂", "notation": "A star marks what is bound to the surface. NtBu is tert-butylimido and NEt₂ is diethylamido.", "molecules": ["Ta(NtBu)(NEt₂)₃, (tert-butylimido)tris(diethylamido)tantalum (TBTDET)", "HNEt₂, diethylamine"], "structure_from": "r²SCAN+rVV10 in our DFT code relaxed it, after a search with a learned potential. In that functional the step's energy is -2.57 eV, where a negative one is downhill. That doesn't show that the step occurs, and the product may have lower forms.", "series": ["Core levels after a step on several surfaces: Ta(NtBu)(NEt₂)₃ binds at X–H and loses NEt₂ as HNEt₂, changing the surface", "Core levels after a step on hydroxylated monoclinic ZrO₂(001), with 7.5 bridging OH per nm²: Ta(NtBu)(NEt₂)₃ loses one NEt₂ after another, the first as it arrives from the gas, changing the number of ligands already lost"], "slab": "The slab was cut from the bulk crystal, with 4 trilayers, of which the lowest is held. Water was split on it, at places that were sought with the learned potential PET-MAD and ranked in r²SCAN+rVV10. Its back has the same ending, which is held too. Here its cell has 72 O, 32 Zr, 44 H, Ta, 12 C and 3 N in all, on 1.07 nm², which makes 0.93 of the added species per nm².", "definition": "A binding energy is the energy that takes one electron out of that atom's core shell, with the other electrons relaxed and the nuclei held, as in the main line of an X-ray photoelectron spectrum (XPS). It counts from the clean face's vacuum level, with the substrate's own lines held where they are on the clean face, as spectra are aligned in practice. A measured spectrum counts from the sample's Fermi level, and so lies several eV lower, so it's the distances between the lines here, the substrate's included, that compare with one. A shift is this line less the other, so that a positive one is a higher binding energy. Its initial-state part is the change in the depth of the shell's Kohn–Sham level without a hole, and its final-state part is the rest, which is negative where the hole is better screened. Satellites, multiplets and vibrations are left out.", "method": "Plane-wave PAW DFT in VASP 6.6.1, in r²SCAN, HSE06 and PBEsol, all on that one structure, with a cutoff of 450 eV, real-space projectors, Gaussian smearing of 0.05 eV, the Γ point, and the Coulomb kernel cut off across the vacuum. The PAW files are O, Zr_sv, H, Ta_pv, C and N_GW. Each energy is the difference of two self-consistent total energies, with and without the hole (ΔSCF). The hole is spherical and has no spin, and the rest of the core is frozen. The runs have no spin. The electron leaves the slab. Our own classical correction turns the thin slab, with a hole in every cell, into a thick solid with one hole. It treats the hole as a charge in a layered dielectric (after Komsa and Pasquarello, Phys. Rev. Lett. 110, 095505, 2013), whose permittivity is the slab's own answer to a field in r²SCAN. With a hole the bands' fillings are held, with few or no empty bands, so VASP's warnings of too few bands and of their order are expected. The energy is minimised until a step gains under 3 meV, or for at most 16 steps (twice, if those still gain over 30), in PBEsol from the ground state's orbitals, and then in each other functional from the last one's. That aims at the state which grows out of the ground state, though where the hole pulls an empty level down, electrons can drift into it. Charges are Bader's, from critic2, and count the hole's own. They're only a rough guide to a shift, since a hole makes its atom's basin swell, and the border between two atoms of one element moves easily. So a species' gain of Bader electrons overstates what the hole draws from the slab, most of all where its atom is bonded to the surface. A bond here is a distance within about 0.4 Å of the sum of two covalent radii.", "scale": "The calculation gives only differences, so each functional is made to match one measured line of each element, which no shift depends on: Ta 4f7/2 at 21.6 eV from the Fermi level in tantalum (as given by the X-Ray Data Booklet), with HSE06 made to match r²SCAN on TaCl5 gas instead; N 1s at 405.52 eV in NH3 gas (as given by Jana and Herbert, 2023); C 1s at 290.84 eV in CH4 gas (as given by Wang and Chong, 2025); O 1s at 539.9 eV in H2O gas (as given by Ozaki et al., 2016); Zr 3d5/2 at 178.8 eV from the Fermi level in zirconium (as given by the X-Ray Data Booklet), with HSE06 made to match r²SCAN on ZrCl4 gas instead. ", "known_errors": "Our lab check was on OH, water and small molecules on oxides, half of them on TiO₂. r²SCAN missed 14 measured shifts between two lines of one element in one sample by 0.30 eV on average, or 11% of their mean size (HSE06 by 0.31 eV and PBEsol by 0.29 eV), and by 1.1 at most, and had the right sign in 14 of the 14 of 0.2 eV or more. It missed 4 distances between lines of unlike elements by 0.34 eV on average, or 0.16% (HSE06 by 0.26 eV and PBEsol by 0.53 eV), and by 0.5 at most. That met our own marks. It had no case like this one, with such a species on this sort of substrate, so these values' errors may be larger. A transition metal's own line in a compound is less sure: r²SCAN missed 6 measured shifts of Ti, Cr, Fe and Co between gases by 0.45 eV on average, or 18% (HSE06 by 0.30 eV). The scale of Ta and Zr is set in a metallic crystal, and carries over to other materials less well. On such scales r²SCAN's binding energies of gases were off from measurements by -0.1 to +0.1 eV for Sn, -1.2 to -0.3 eV for Ti, -1.1 to -0.3 eV for Cr, +0.3 to +0.4 eV for Fe and +0.2 to +0.9 eV for Co (at most 0.3%), and no other element was tested. A distance between such a line and another element's has that error too, and shifts between like compounds should be surer. On the molecules by which we chose the PAW files, r²SCAN's shifts differed on average from those of all-electron PySCF, whose whole core relaxes, by 0.19 eV for Ta (6%; 3 molecules; 0.07 eV in the final-state part alone), 0.04 eV for N (1%; 8 molecules; 0.02 eV in the final-state part alone), 0.05 eV for C (1%; 10 molecules; 0.03 eV in the final-state part alone), 0.03 eV for O (2%; 8 molecules; 0.05 eV in the final-state part alone) and 0.05 eV for Zr (2%; 4 molecules; 0.05 eV in the final-state part alone). In tests on a few insulators and semiconductors, a line moved by 0.03 eV on average and 0.16 at most with the holes twice as far apart, at the same coverage (21 holes, in PBEsol); by 0.03 eV on average and 0.10 at most with a thicker slab (9 holes, in PBEsol); by 0.01 eV on average and 0.08 at most with a finer k-mesh (15 holes, in PBEsol); by 0.03 eV on average and 0.13 at most with a cutoff of 600 eV and exact projectors (9 holes, in r²SCAN). Between our thin slabs of one compound, the distance of the substrate's own lines from each other varies by up to about 0.4 eV (0.7 in SrTiO₃). No shift of a surface species from a free molecule was checked against measurements, and such a one also has the error of the face's vacuum level. The lines are for this coverage, and include the field of the species in the other cells. In three PBEsol tests outside metals, a quarter of the coverage moved a line by 0.14 to 0.37 eV, or 14 to 27% of the species' change to the vacuum level. A line also depends on its structure: bonds 0.02 Å shorter moved one molecule's Hf 4f by 0.22 eV.", "substrate": {"about": "Its own lines are of a hole on one atom near the clean slab's middle, which is only 5 Å under its outermost atoms, moved by their initial-state shifts to the mean of that element's atoms there.", "binding_energy_eV": {"Zr 3d5/2": {"r²SCAN": 186.62, "HSE06": 186.68, "PBEsol": 186.25}, "O 1s": {"r²SCAN": 535.02, "HSE06": 535.05, "PBEsol": 535.13}}, "standard_deviation_of_those_atoms'_levels_in_r²SCAN_eV": {"Zr": 0.03, "O": 0.14}, "electronic_permittivity_in_the_slab's_middle_in_r²SCAN": 4.6, "change_of_the_vacuum_level_from_the_clean_face's_in_r²SCAN_eV": -0.39}, "lines": [{"line": "Ta 4f7/2", "atom": "Ta1", "which_is": "Ta in C12H29N3Ta, bonded to 3 N, and to 3 O of the surface", "atoms_like_it_with_itself": 1, "bond_lengths_ang": {"N": [1.78, 2.02, 2.13], "surface O": [2.15, 2.17, 2.35]}, "height_over_the_clean_face's_outermost_heavy_atom_ang": 1.2, "binding_energy_eV": {"r²SCAN": 29.17, "HSE06": 29.07, "PBEsol": 28.73}, "shifts": [{"from": "free Ta(NtBu)(NEt2)3's Ta bonded to 4 N", "eV": {"r²SCAN": 0.34, "HSE06": 0.35, "PBEsol": 0.28}, "initial-state_part_in_r²SCAN_eV": 1.19, "final-state_part_in_r²SCAN_eV": -0.85}], "in_r²SCAN": {"bader_charge_without_and_with_the_hole_e": [2.55, 2.36], "species'_gain_of_bader_electrons_with_the_hole": 0.3, "correction_for_the_hole's_images_already_included_eV": 3.55}}, {"line": "N 1s", "atom": "N2", "which_is": "N in C12H29N3Ta, bonded to 2 C and Ta, and to Zr of the surface", "atoms_like_it_with_itself": 1, "bond_lengths_ang": {"C": [1.47, 1.49], "Ta": [2.13], "surface Zr": [2.63]}, "height_over_the_clean_face's_outermost_heavy_atom_ang": 1.5, "binding_energy_eV": {"r²SCAN": 402.51, "HSE06": 402.61, "PBEsol": 402.68}, "shifts": [{"from": "free Ta(NtBu)(NEt2)3's N bonded to 2 C and Ta", "eV": {"r²SCAN": -0.3, "HSE06": -0.25, "PBEsol": -0.31}, "initial-state_part_in_r²SCAN_eV": 0.69, "final-state_part_in_r²SCAN_eV": -0.99}], "in_r²SCAN": {"bader_charge_without_and_with_the_hole_e": [-1.27, -1.19], "species'_gain_of_bader_electrons_with_the_hole": 0.21, "correction_for_the_hole's_images_already_included_eV": 3.5}}, {"line": "C 1s", "atom": "C3", "which_is": "C in C12H29N3Ta, bonded to 2 H, N and C", "atoms_like_it_with_itself": 4, "bond_lengths_ang": {"H": [1.09, 1.1], "N": [1.47], "C": [1.52]}, "height_over_the_clean_face's_outermost_heavy_atom_ang": 3.9, "binding_energy_eV": {"r²SCAN": 290.19, "HSE06": 290.23, "PBEsol": 290.21}, "shifts": [{"from": "free Ta(NtBu)(NEt2)3's C bonded to 2 H, N and C (the mean of 6 such atoms, at 290.82 eV in r²SCAN, which lie from 290.63 to 291.03)", "eV": {"r²SCAN": -0.63, "HSE06": -0.63, "PBEsol": -0.63}, "initial-state_part_in_r²SCAN_eV": 0.22, "final-state_part_in_r²SCAN_eV": -0.85}], "in_r²SCAN": {"bader_charge_without_and_with_the_hole_e": [0.37, -0.76], "species'_gain_of_bader_electrons_with_the_hole": 0.15, "range_of_the_like_atoms'_initial-state_shifts_from_this_one_eV": [-0.16, 0.26], "correction_for_the_hole's_images_already_included_eV": 3.78}}, {"line": "N 1s", "atom": "N4", "which_is": "N in C12H29N3Ta, bonded to C and Ta", "atoms_like_it_with_itself": 1, "bond_lengths_ang": {"C": [1.44], "Ta": [1.78]}, "height_over_the_clean_face's_outermost_heavy_atom_ang": 2.2, "binding_energy_eV": {"r²SCAN": 401.27, "HSE06": 401.35, "PBEsol": 401.49}, "shifts": [{"from": "free Ta(NtBu)(NEt2)3's N bonded to C and Ta", "eV": {"r²SCAN": -0.29, "HSE06": -0.27, "PBEsol": -0.3}, "initial-state_part_in_r²SCAN_eV": 0.61, "final-state_part_in_r²SCAN_eV": -0.9}], "in_r²SCAN": {"bader_charge_without_and_with_the_hole_e": [-1.23, -1.12], "species'_gain_of_bader_electrons_with_the_hole": 0.21, "correction_for_the_hole's_images_already_included_eV": 3.53}}, {"line": "N 1s", "atom": "N5", "which_is": "N in C12H29N3Ta, bonded to 2 C and Ta", "atoms_like_it_with_itself": 1, "bond_lengths_ang": {"C": [1.46, 1.47], "Ta": [2.02]}, "height_over_the_clean_face's_outermost_heavy_atom_ang": 2.6, "binding_energy_eV": {"r²SCAN": 402.4, "HSE06": 402.43, "PBEsol": 402.59}, "shifts": [{"from": "free Ta(NtBu)(NEt2)3's N bonded to 2 C and Ta", "eV": {"r²SCAN": -0.42, "HSE06": -0.42, "PBEsol": -0.4}, "initial-state_part_in_r²SCAN_eV": 0.53, "final-state_part_in_r²SCAN_eV": -0.95}], "in_r²SCAN": {"bader_charge_without_and_with_the_hole_e": [-1.23, -1.18], "species'_gain_of_bader_electrons_with_the_hole": 0.18, "correction_for_the_hole's_images_already_included_eV": 3.61}}, {"line": "C 1s", "atom": "C6", "which_is": "C in C12H29N3Ta, bonded to N and 3 C", "atoms_like_it_with_itself": 1, "bond_lengths_ang": {"N": [1.44], "C": [1.54, 1.54, 1.54]}, "height_over_the_clean_face's_outermost_heavy_atom_ang": 2.8, "binding_energy_eV": {"r²SCAN": 290.52, "HSE06": 290.6, "PBEsol": 290.61}, "shifts": [{"from": "free Ta(NtBu)(NEt2)3's C bonded to N and 3 C", "eV": {"r²SCAN": -0.29, "HSE06": -0.28, "PBEsol": -0.32}, "initial-state_part_in_r²SCAN_eV": 0.6, "final-state_part_in_r²SCAN_eV": -0.89}], "in_r²SCAN": {"bader_charge_without_and_with_the_hole_e": [0.48, -0.65], "species'_gain_of_bader_electrons_with_the_hole": 0.16, "correction_for_the_hole's_images_already_included_eV": 3.64}}, {"line": "C 1s", "atom": "C7", "which_is": "C in C12H29N3Ta, bonded to 3 H and C", "atoms_like_it_with_itself": 7, "bond_lengths_ang": {"H": [1.09, 1.09, 1.09], "C": [1.53]}, "height_over_the_clean_face's_outermost_heavy_atom_ang": 3.2, "binding_energy_eV": {"r²SCAN": 289.4, "HSE06": 289.43, "PBEsol": 289.4}, "shifts": [{"from": "free Ta(NtBu)(NEt2)3's C bonded to 3 H and C (the mean of 6 such atoms, at 290.05 eV in r²SCAN, which lie from 289.90 to 290.23)", "eV": {"r²SCAN": -0.64, "HSE06": -0.63, "PBEsol": -0.67}, "initial-state_part_in_r²SCAN_eV": 0.36, "final-state_part_in_r²SCAN_eV": -1.0}], "in_r²SCAN": {"bader_charge_without_and_with_the_hole_e": [-0.04, -1.11], "species'_gain_of_bader_electrons_with_the_hole": 0.15, "range_of_the_like_atoms'_initial-state_shifts_from_this_one_eV": [-0.28, 0.26], "correction_for_the_hole's_images_already_included_eV": 3.66}}, {"line": "O 1s", "atom": "O8", "which_is": "surface O bonded to H and 2 Zr, and to Ta of the species", "atoms_like_it_with_itself": 1, "bond_lengths_ang": {"H": [0.96], "Zr": [2.19, 2.38], "species Ta": [2.17]}, "height_over_the_clean_face's_outermost_heavy_atom_ang": 0.1, "binding_energy_eV": {"r²SCAN": 537.0, "HSE06": 537.06, "PBEsol": 536.99}, "shifts": [{"from": "the substrate's own line", "eV": {"r²SCAN": 1.98, "HSE06": 2.01, "PBEsol": 1.85}, "initial-state_part_in_r²SCAN_eV": 1.02, "final-state_part_in_r²SCAN_eV": 0.96}], "in_r²SCAN": {"bader_charge_without_and_with_the_hole_e": [-1.34, -0.85], "correction_for_the_hole's_images_already_included_eV": 3.35}}, {"line": "Zr 3d5/2", "atom": "Zr9", "which_is": "surface Zr bonded to 6 O, and to N of the species", "atoms_like_it_with_itself": 1, "bond_lengths_ang": {"O": [2.01, 2.08, 2.14, 2.16, 2.17, 2.47], "species N": [2.63]}, "height_over_the_clean_face's_outermost_heavy_atom_ang": -1.0, "binding_energy_eV": {"r²SCAN": 186.48, "HSE06": 186.56, "PBEsol": 186.1}, "shifts": [{"from": "the substrate's own line", "eV": {"r²SCAN": -0.14, "HSE06": -0.12, "PBEsol": -0.14}, "initial-state_part_in_r²SCAN_eV": -0.1, "final-state_part_in_r²SCAN_eV": -0.04}], "in_r²SCAN": {"bader_charge_without_and_with_the_hole_e": [2.64, 2.65], "correction_for_the_hole's_images_already_included_eV": 3.3}}, {"line": "O 1s", "atom": "O10", "which_is": "surface O bonded to 2 Zr, and to Ta of the species", "atoms_like_it_with_itself": 2, "bond_lengths_ang": {"Zr": [2.05, 2.14], "species Ta": [2.15]}, "height_over_the_clean_face's_outermost_heavy_atom_ang": -0.6, "binding_energy_eV": {"r²SCAN": 534.66, "HSE06": 534.68, "PBEsol": 534.77}, "shifts": [{"from": "the substrate's own line", "eV": {"r²SCAN": -0.36, "HSE06": -0.37, "PBEsol": -0.36}, "initial-state_part_in_r²SCAN_eV": -0.38, "final-state_part_in_r²SCAN_eV": 0.02}], "in_r²SCAN": {"bader_charge_without_and_with_the_hole_e": [-1.32, -0.82], "range_of_the_like_atoms'_initial-state_shifts_from_this_one_eV": [0.0, 0.16], "correction_for_the_hole's_images_already_included_eV": 3.32}}], "agreement_of_the_functionals": {"shifts_whose_sign_they_agree_on": 10, "shifts_whose_sign_they_disagree_on": 0, "their_mean_span": "0.05 eV, or 8% of the shifts' mean size"}, "clean_face's_top_atoms'_binding_energies_in_r²SCAN_eV": ["O bonded to H and 2 Zr, 0.0 Å deep: 536.23", "Zr bonded to 6 O, 1.2 Å deep: 186.58", "Zr bonded to 7 O, 1.5 Å deep: 186.75", "O bonded to 2 Zr, 0.3 Å deep: 534.55", "O bonded to 3 Zr, 1.8 Å deep: 534.93", "O bonded to 4 Zr, 2.6 Å deep: 535.42", "O bonded to H and 2 Zr, 0.7 Å deep: 536.41"], "structure": {"about": "In Å, with z along the outward normal. The atoms with lines are numbered, and the rest of the species and the slab's nearest atoms follow.", "cell_ang": [[10.255, 0.0, 0.0], [0.0, 10.464, 0.0], [0.0, 0.0, 28.0]], "atoms": ["Ta1 0.00 0.00 0.00", "N2 -1.90 0.94 0.25", "C3 1.64 0.25 2.61", "N4 -0.33 -1.49 0.92", "N5 1.17 0.90 1.38", "C6 -0.58 -2.75 1.56", "C7 -1.53 2.80 1.97", "O8 1.58 -0.93 -1.16", "Zr9 -2.68 0.56 -2.23", "O10 -0.88 -0.55 -1.89", "C -1.63 -3.52 0.74", "C -1.11 -2.53 2.98", "C 0.71 -3.58 1.64", "H -2.60 -3.03 0.79", "H -1.74 -4.55 1.08", "H -1.30 -3.53 -0.31", "H -1.34 -3.49 3.45", "H -2.03 -1.93 2.97", "H -0.37 -2.02 3.59", "H 1.47 -3.04 2.21", "H 1.09 -3.79 0.64", "H 0.52 -4.53 2.15", "C 0.82 0.62 3.84", "C 1.66 2.27 1.29", "C 3.11 2.39 0.85", "H -0.22 0.33 3.70", "H 0.85 1.69 4.06", "H 1.21 0.10 4.72", "H 1.60 -0.83 2.47", "H 2.69 0.52 2.78", "H 1.57 2.75 2.28", "H 1.02 2.85 0.62", "H 3.78 1.85 1.52", "H 3.45 3.43 0.83", "H 3.27 1.96 -0.15", "C -4.16 0.74 1.44", "C -2.73 0.25 1.27", "C -1.91 2.39 0.55", "H -4.64 0.13 2.21", "H -4.72 0.65 0.52", "H -4.21 1.78 1.78", "H -2.76 -0.80 1.02", "H -2.21 0.31 2.24", "H -1.25 2.90 -0.16", "H -2.93 2.75 0.38", "H -1.35 3.88 1.99", "H -2.33 2.58 2.68", "H -0.63 2.29 2.30", "H 2.08 -1.64 -0.75", "H -3.00 -6.82 -0.90", "O -4.25 1.63 -1.56", "Zr 0.20 -2.06 -2.74", "H -3.16 -1.75 -0.77", "O -1.52 2.13 -2.95", "H 2.17 -6.81 -0.91", "O -3.68 -1.06 -1.20", "H -0.34 -5.11 -1.42", "O -3.33 -0.84 -3.75", "Zr 2.37 0.61 -2.50", "O 1.04 -3.51 -1.57", "H 4.82 0.28 -1.62", "O 0.91 1.57 -1.48", "O -3.64 -6.21 -1.29", "O 1.50 -6.23 -1.29", "O -3.82 1.70 -4.09", "O -0.95 -5.68 -1.91", "O 1.77 -0.87 -3.80", "O -1.50 -3.15 -3.05", "O 4.18 -0.38 -1.97", "O 3.56 2.19 -2.99", "Zr -2.80 -4.64 -2.49", "O -4.16 -3.58 -1.57"]}, "run_times": ["the ground state of a slab in VASP, in PBEsol and then r²SCAN and then HSE06, with its answer to a field (164 atoms): 3,183 s on 16 vCPUs (AMD EPYC).", "a core hole of a slab in VASP, in PBEsol and then r²SCAN and then HSE06, 10 runs (164 atoms): 1,430 to 2,358 s each on 16 vCPUs (AMD EPYC, Intel Xeon)."]}